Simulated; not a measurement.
{"formula": "Pd2AuBi2", "space_group": "P4/mbm", "property": "optical response and colour of a metal", "method": {"name": "r²SCAN", "program": "dft", "known_error": "In our tests on 21 metals, its reflectance near 633 nm missed the measured one by 4 percentage points in the median, but by 19 to 28 in copper, TiN and AuAl₂, and in an earlier test by 38 in VN."}, "notes": ["The spectrum is that of independent particles, without local fields or spin–orbit coupling. The free electrons' damping isn't calculated, but taken as 0.1 eV. The transitions between bands are smeared by 0.1 eV, and their lifetimes, which would smooth peaks and dips, are left out.", "A reflectance is a flat surface's at normal incidence, and the colour is that of its mirror reflection in daylight. They and ε are means over polarisations. The film is free-standing and has that mean ε, and the sunlight is AM1.5G. The sphere is far smaller than the wavelength, and a value for a range is a mean over photon energy.", "r²SCAN puts the filled d bands of Au too high, so any transitions from them begin too low, in a true metal by some tenths of an eV.", "The lowest plasmon is taken as the first energy at which ε₁ rises through zero with an ε₂ under 2, or under 5 if that zero is sharp. The strongest peak of energy loss can lie far higher. Over 8 eV ε₁ often grazes zero, so the plasmon can be many eV wide, and another zero could have counted. Its energy hasn't been tested against measurement."], "structure": {"cell": {"a": 7.376, "c": 3.866}, "sites": [["Pd", "4g", 0.1373, 0.6373, 0], ["Au", "2a", 0, 0, 0], ["Bi", "4h", 0.3357, 0.8357, 0.5]], "relaxed_in": "r²SCAN", "starting_structure": "a calculated one from the Alexandria database"}, "values": {"unscreened_plasma_energy_of_free_electrons_eV": 4.55, "least_unscreened_plasma_energy_over_polarisations_eV": 4.19, "polarisation_of_plasmon_and_onset": "along c", "lowest_plasmon_eV": 10.41, "interband_onset_eV": null, "reflectance_percent": {"450 nm": 60, "550 nm": 59, "633 nm": 60, "650 nm": 60}, "permittivity_at_633_nm": {"ε1": -4.1, "ε2": 24}, "interband_ε2": {"0.5 eV": 63, "0.75 eV": 60, "1 eV": 48, "1.25 eV": 48, "1.5 eV": 32, "2 eV": 24, "3 eV": 16, "5 eV": 6.8}, "plasmonic_quality_−ε1/ε2_at_633_nm": 0.17, "colour_CIELAB": {"L*": 82, "a*": 1, "b*": 0, "C*": 1}, "sunlight_absorbed_by_an_opaque_piece_percent": 36, "daylight_through_a_10_nm_film_percent": 20, "width_of_hyperbolic_range_eV": 0.0, "absorption_of_a_small_sphere_in_water_um2_per_um3": {"400 to 700 nm": 13, "700 to 1350 nm": 3.9}, "mean_interband_ε2_from_800_to_2500_nm": 51}, "ground_state": {"method": "r²SCAN", "program": "dft", "energy_above_hull_meV_per_atom": 92, "magnetic_order": "none"}, "notes_on_the_results": {"notes": ["The free electrons' plasma energy is 4.55 eV (4.2 across c and 5.2 along c). The plasmon is given for light polarised along c, where the crystal conducts best. With the transitions between bands, the lowest plasmon lies at 10.41 eV, where that polarisation's ε₁ rises through zero and ε₂, with the free electrons' part, is 1.6.", "For light polarised along c, the ε₂ of the transitions between bands is already over 1 at 0.3 eV, the lowest energy that is looked at, so no onset is given. A clear window, in which it stays under 1 just above the plasmon, is looked for only where the plasmon lies under 5 eV.", "At 633 nm, by axis, ε is 0.39 + 24i across c and −13 + 25i along c. Depending on the polarisation, it reflects 56% across c and 68% along c, a contrast of 12 points.", "The absorption of a small sphere of it in water has no strong, clear peak between 0.5 and 5 eV, but rises to 78 μm² per μm³ by 5 eV. The sphere's plasmon needs ε₁ near −3.5 and a small ε₂.", "From 0.93 eV to 1.14 eV, ε₁ is negative for one polarisation and positive for another, and that is the widest of several such stretches. But to count as hyperbolic it has to be larger in size than ε₂ in both, and no such range is 0.05 eV wide. Within that stretch it comes nearest at 1.04 eV, where ε is 2.9 + 46i across c and −7.0 + 62i along c.", "The remaining notes are on the crystal's structure and ground state.", "Spin–orbit coupling takes the ground state's density of states at the Fermi level from 0.33 to 0.43 per eV per atom."]}, "run_times": {"this_property": ["r²SCAN single point with independent-particle optics (10 atoms, 300 k-points, 150-point k-mesh for the optics, 168 bands, k·p interpolation between the k-points): 2.6 min on 4 vCPUs (Intel Xeon)."]}}